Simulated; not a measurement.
{"formula": "Cs2TlGaF6", "space_group": "Fm-3m", "property": "refractive index and optical absorption", "method": {"name": "r²SCAN by independent particles, moved to HSE06's gap, without excitons, local fields, phonons or spin–orbit coupling", "program": "dft", "known_error": "In our tests on 54 crystals with direct gaps over 1.2 eV, it missed the refractive index measured below the gap by 3% on average, while Abbe numbers were about a quarter too high, and absorption near the edge was often only half the measured."}, "notes": ["The onsets share the error of HSE06's gap. In our tests on ten halides of Tl or Pb, HSE06 without spin–orbit coupling missed the measured gap by 0.3 eV on average, either way.", "In our tests on five halides of Tl or Pb, HSE06's gap with the coupling was 0.4 to 1.0 eV narrower than the measured one.", "Coordinates of k are in the reciprocal axes of the conventional cell.", "The remaining notes are on the crystal's structure and ground state.", "Without spin–orbit coupling, the gap in r²SCAN of a halide of Tl or Pb is typically about 10% too narrow.", "With spin–orbit coupling a gap in r²SCAN is usually too narrow, so it needn't be nearer the real one than the gap without."], "caution": "Some of these results are doubtful; see the notes after them.", "values": {"refractive_index_at_long_wavelengths": 1.62, "electronic_permittivity": 2.62, "refractive_index_at_589_nm": 1.64, "abbe_number": 47, "onset_of_direct_absorption_at_1_per_μm_eV": 6.63, "onset_above_band_gap_eV": 0.47, "onset_of_direct_absorption_at_10_per_μm_eV": 6.63, "direct_absorption_at_589_nm_per_μm": 0, "efficiency_of_an_ideal_solar_cell_0.5_μm_thick_by_direct_absorption_percent": 0.0}, "structure": {"cell": {"a": 9.159}, "sites": [["Cs", "8c", 0.25, 0.25, 0.25], ["Tl", "4a", 0, 0, 0], ["Ga", "4b", 0.5, 0.5, 0.5], ["F", "24e", 0.2922, 0, 0]], "relaxed_in": "r²SCAN", "starting_structure": "a calculated one from the Materials Project"}, "ground_state": {"method": "r²SCAN", "program": "dft", "energy_above_hull_meV_per_atom": 0, "magnetic_order": "none"}, "notes_on_the_results": {"notes": ["Every transition is moved up by 0.70 eV, which makes the least direct gap 6.63 eV, as in HSE06. The band gap in HSE06 is 6.16 eV, and without phonons nothing is absorbed between the two.", "The transition across r²SCAN's least direct gap, at a point near k = (0.76, 0, 0), is allowed: its Kane energy 2|p|²/m is 2.58 eV, as a mean over polarisations.", "Up to 14 eV, the mean ε₂, smoothed by 0.1 eV, has 7 peaks, of which the lowest in energy and the most prominent are 4.6 at 6.8 eV, 3.7 at 7.4 eV, 2.1 at 8.3 eV and 2.7 at 13.1 eV.", "Spin–orbit coupling, which is left out, narrows the least direct gap by 0.43 eV, and may move the onsets by as much."]}, "run_times": {"this_property": ["HSE06 single point with band energies, 2 runs (10 atoms, 3×3×3 k-mesh): 5 s (bands at 1 k-point) and 11 s (bands at 5 k-points) on 16 vCPUs.", "r²SCAN single point with independent-particle optics (10 atoms, 5×5×5 k-mesh, 84 bands, k·p interpolation between the k-points): 26 s on 4 vCPUs (Intel Xeon).", "r²SCAN single point with independent-particle optics (10 atoms, 5×5×5 k-mesh, 1 k-point for the optics, 25 empty bands): 9 s on 4 vCPUs (Intel Xeon).", "Together these used 6.6 vCPU-minutes."]}}